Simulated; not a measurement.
{"formula": "C26H38N2", "space_group": "P-1", "property": "spin–orbit splittings at the band edges", "method": {"name": "r²SCAN with spin–orbit coupling", "program": "dft", "known_error": "In our tests on 11 semiconductors with no atom heavier than tellurium, r²SCAN's split-off energies were typically 5% under the measured ones (in Carrier and Wei, arXiv:cond-mat/0403409), while its gaps are usually too narrow, and its spin splittings have had only one test against measurement (Sakano et al., arXiv:1205.3005)."}, "notes": ["The bands, and so the gap, were made self-consistent with spin–orbit coupling, with no atom moved.", "The crystal has an inversion, which with time reversal keeps every level twofold, so no band's spins are split.", "Coordinates of k are in the reciprocal axes of the conventional cell.", "The remaining notes are on the crystal's structure and ground state.", "In a crystal of molecules, the gap in r²SCAN+rVV10 was typically 35 to 45% narrower than by G₀W₀ in our tests."], "values": {"r²SCAN_gap_without_the_coupling_eV": 4.01, "r²SCAN_gap_with_the_coupling_eV": 4.01, "valence_top_at": "zone-boundary point k = (0, 0.5, −0.5)", "conduction_bottom_at": "near k = (0.44, −0.33, 0.35)", "valence_spin_splitting_meV": 0, "valence_spin_splitting_coefficient_α_eV_Å": 0, "conduction_spin_splitting_meV": 0, "conduction_spin_splitting_coefficient_α_eV_Å": 0}, "structure": {"cell": {"a": 6.066, "b": 9.256, "c": 10.55, "alpha": 113.83, "beta": 93.34, "gamma": 96.09}, "sites": [["C", "2i", 0.0154, 0.1247, 0.2237], ["C", "2i", 0.0442, 0.5942, 0.7184], ["C", "2i", 0.1288, 0.2906, 0.245], ["C", "2i", 0.1555, 0.3454, 0.026], ["C", "2i", 0.235, 0.2793, 0.1143], ["C", "2i", 0.2636, 0.3386, 0.9112], ["C", "2i", 0.294, 0.898, 0.4565], ["C", "2i", 0.31, 0.3516, 0.3696], ["C", "2i", 0.323, 0.0622, 0.5758], ["C", "2i", 0.422, 0.2006, 0.0797], ["C", "2i", 0.421, 0.737, 0.239], ["C", "2i", 0.4538, 0.265, 0.8803], ["C", "2i", 0.4706, 0.8061, 0.0346], ["H", "2i", 0.0316, 0.5271, 0.3026], ["H", "2i", 0.0088, 0.4049, 0.047], ["H", "2i", 0.07, 0.8649, 0.6852], ["H", "2i", 0.1079, 0.9277, 0.8683], ["H", "2i", 0.1135, 0.5909, 0.6241], ["H", "2i", 0.1375, 0.0427, 0.2126], ["H", "2i", 0.124, 0.8685, 0.4039], ["H", "2i", 0.183, 0.6306, 0.8003], ["H", "2i", 0.202, 0.3944, 0.8459], ["H", "2i", 0.2094, 0.0638, 0.6527], ["H", "2i", 0.2344, 0.362, 0.464], ["H", "2i", 0.2424, 0.7037, 0.203], ["H", "2i", 0.2806, 0.1497, 0.5347], ["H", "2i", 0.3192, 0.8082, 0.4985], ["H", "2i", 0.3226, 0.8645, 0.0568], ["H", "2i", 0.395, 0.4692, 0.387], ["H", "2i", 0.4348, 0.2712, 0.355], ["H", "2i", 0.4878, 0.1457, 0.1444], ["H", "2i", 0.4718, 0.6457, 0.2731], ["N", "2i", 0.4495, 0.8941, 0.3555]], "relaxed_in": "r²SCAN+rVV10", "starting_structure": "a measured one from the Crystallography Open Database"}, "ground_state": {"method": "r²SCAN+rVV10", "program": "dft", "energy_above_hull_meV_per_atom": 104, "magnetic_order": "none"}, "notes_on_the_results": {"notes": ["Without the coupling, neither edge is a threefold level that lies clear of the other bands, so no split-off energy is given.", "The remaining notes are on the crystal's structure and ground state.", "Its volume ends 6% smaller than in the measured structure from which it began. The calculation leaves out thermal and zero-point expansion."]}, "run_times": {"this_property": ["r²SCAN single point, 2 runs (66 atoms): 11 s (24 k-points) and 24 s (84 k-points) on 16 vCPUs (Intel Xeon).", "r²SCAN single point with band energies, 3 runs (66 atoms, 24 k-points): from 15 s (bands at 15 k-points) to 43 s (bands at 86 k-points) on 16 vCPUs (Intel Xeon), summing to 75 s.", "r²SCAN+SOC single point with band energies (66 atoms, 24 k-points, with a search for the band edges over many further k-points): 30 s on 16 vCPUs (Intel Xeon).", "Together these used 37 vCPU-minutes."]}}